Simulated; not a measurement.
{"formula": "La2Ni2GeSi", "space_group": "P-6m2", "property": "surface energy and work function", "of": {"face": "(1 0 -1 2)", "terminations": ["NiGe, with 2 La at 0.46 Å beneath it as cut", "NiSi, with 2 La at 0.46 Å beneath it as cut"]}, "method": {"name": "r²SCAN on a slab", "program": "dft", "known_error": "In our r²SCAN tests, work functions were 0.2 eV too low on average and up to 0.7 (37 faces of 16 crystals), and five elements' mean surface energies within 21% of measurement; compounds' are untested."}, "notes": ["The slab has no spin, so any moment that Ni would take up at the face is left out.", "The surface stress is rough: in our test on one face of a metal, it went from 0.8 to 1.9 N/m with the mesh and the thickness.", "The slab's two sides differ, so its energy and stress are their means, and any pair of numbers is in the order of the terminations.", "The slab is bare and stoichiometric. A learned potential (PET-OMat) chose its cut and starting positions, from which r²SCAN relaxed it, with its middle held. A reconstruction may have been missed, and no other thickness was tried."], "structure": {"cell": {"a": 4.085, "c": 8.692}, "sites": [["La", "2g", 0, 0, 0.2475], ["Ni", "1c", "1/3", "2/3", 0], ["Ni", "1f", "2/3", "1/3", 0.5], ["Ge", "1d", "1/3", "2/3", 0.5], ["Si", "1e", "2/3", "1/3", 0]], "relaxed_in": "r²SCAN", "starting_structure": "a calculated one from the Open Quantum Materials Database", "slab": {"atoms": 30, "thickness_A": 13.7, "surface_cell": {"a": 4.08, "b": 11.21, "gamma": 90.0}}}, "values": {"mean_surface_energy_J_per_m2": 1.08, "work_function_eV": [3.51, 3.51], "mean_tensile_surface_stress_averaged_over_directions_N_per_m": 0.7, "outer_atoms_move_out_from_slab_middle_A": [{"Ni": -0.39, "Ge": -0.13}, {"Ni": -0.34, "Si": -0.25}]}, "ground_state": {"method": "r²SCAN", "program": "dft", "energy_above_hull_meV_per_atom": 46, "magnetic_order": "none"}, "notes_on_the_results": {"notes": ["The cut breaks 13.1 La–Ni (3.19 to 3.22 Å), 6.6 La–Ge (3.22 Å), 6.6 La–Si (3.19 Å), 2.2 Ni–Ge (2.36 Å) and 2.2 Ni–Si (2.36 Å) bonds per nm², for the two new faces together."]}, "run_times": {"this_property": ["The learned potential PET-OMat, first guess at the structure, which DFT may not use (6 atoms): 13 s on 4 vCPUs (AMD EPYC).", "The learned potential PET-OMat, screening and relaxations of candidate slabs, 3 runs (at most 112 atoms): from 27 s (1 face) to 3.7 min (13 faces) on 16 vCPUs (AMD EPYC), summing to 5.0 min.", "r²SCAN relaxation in a fixed cell, 5 runs (cell with vacuum): from 20 s (12 atoms, 81 k-points, 5 steps) to 3.2 min (24 atoms, 54 k-points, 5 steps) on 16 vCPUs (Intel Xeon), summing to 8.8 min.", "r²SCAN single point, 5 runs: from 55 s (12 atoms, 896 k-points) to 1.9 min (24 atoms, 98 k-points, cell with vacuum) on 16 vCPUs (Intel Xeon), summing to 7.4 min.", "r²SCAN single point, 4 runs: from 26 s (6 atoms, 1,568 k-points) to 3.0 min (6 atoms, 1,680 k-points) on 4 vCPUs (Intel Xeon), summing to 6.1 min.", "Together these used 6.1 vCPU-hours.", "These runs were for 5 cuts of its faces together."]}}